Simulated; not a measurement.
{"formula": "BaAuInSn2", "space_group": "I4mm", "property": "optical response and colour of a metal", "method": {"name": "r²SCAN", "program": "dft", "known_error": "In our tests on 21 metals, its reflectance near 633 nm missed the measured one by 4 percentage points in the median, but by 19 to 28 in copper, TiN and AuAl₂, and in an earlier test by 38 in VN."}, "notes": ["The spectrum is that of independent particles, without local fields or spin–orbit coupling. The free electrons' damping isn't calculated, but taken as 0.1 eV. The transitions between bands are smeared by 0.1 eV, and their lifetimes, which would smooth peaks and dips, are left out.", "A reflectance is a flat surface's at normal incidence, and the colour is that of its mirror reflection in daylight. They and ε are means over polarisations. The film is free-standing and has that mean ε, and the sunlight is AM1.5G. The sphere is far smaller than the wavelength, and a value for a range is a mean over photon energy. The dip is the lowest clear local minimum from 390 to 750 nm, and its place is only rough.", "r²SCAN puts the filled d bands of Au too high, so any transitions from them begin too low, in a true metal by some tenths of an eV.", "The lowest plasmon is taken as the first energy at which ε₁ rises through zero with an ε₂ under 2, or under 5 if that zero is sharp. The strongest peak of energy loss can lie far higher. Over 8 eV ε₁ often grazes zero, so the plasmon can be many eV wide, and another zero could have counted. Its energy hasn't been tested against measurement."], "caution": "The crystal's structure or ground state is in some doubt; see the notes after the results.", "values": {"unscreened_plasma_energy_of_free_electrons_eV": 5.23, "least_unscreened_plasma_energy_over_polarisations_eV": 3.63, "polarisation_of_plasmon_and_onset": "across c", "lowest_plasmon_eV": 10.87, "interband_onset_eV": null, "reflectance_percent": {"450 nm": 53, "550 nm": 55, "633 nm": 56, "650 nm": 56}, "permittivity_at_633_nm": {"ε1": -1.8, "ε2": 18}, "dip_in_reflectance": {"wavelength_nm": 480, "reflectance_percent": 53}, "interband_ε2": {"0.5 eV": 32, "0.75 eV": 33, "1 eV": 24, "1.25 eV": 18, "1.5 eV": 18, "2 eV": 17, "3 eV": 15, "5 eV": 5.1}, "plasmonic_quality_−ε1/ε2_at_633_nm": 0.1, "colour_CIELAB": {"L*": 79, "a*": 1, "b*": 1, "C*": 1}, "sunlight_absorbed_by_an_opaque_piece_percent": 38, "daylight_through_a_10_nm_film_percent": 25, "width_of_hyperbolic_range_eV": 0.05, "absorption_of_a_small_sphere_in_water_um2_per_um3": {"400 to 700 nm": 16, "700 to 1350 nm": 4.7}, "mean_interband_ε2_from_800_to_2500_nm": 25}, "structure": {"cell": {"a": 4.958, "c": 11.533}, "sites": [["Ba", "2a", 0, 0, 0], ["Au", "2a", 0, 0, 0.3697], ["In", "2a", 0, 0, 0.6045], ["Sn", "4b", 0, 0.5, 0.2542]], "relaxed_in": "r²SCAN", "starting_structure": "a calculated one from the Open Quantum Materials Database"}, "ground_state": {"method": "r²SCAN", "program": "dft", "energy_above_hull_meV_per_atom": 9, "magnetic_order": "none"}, "notes_on_the_results": {"notes": ["The free electrons' plasma energy is 5.23 eV (5.9 across c and 3.6 along c). The plasmon is given for light polarised across c, where the crystal conducts best. With the transitions between bands, the lowest plasmon lies at 10.87 eV, where that polarisation's ε₁ rises through zero and ε₂, with the free electrons' part, is 0.63.", "For light polarised across c, the ε₂ of the transitions between bands is already over 1 at 0.3 eV, the lowest energy that is looked at, so no onset is given. A clear window, in which it stays under 1 just above the plasmon, is looked for only where the plasmon lies under 5 eV.", "At 633 nm, by axis, ε is −5.3 + 15i across c and 5.2 + 23i along c. Depending on the polarisation, it reflects 57% across c and 53% along c, a contrast of 4 points.", "The absorption of a small sphere of it in water has no strong, clear peak between 0.5 and 5 eV, but rises to 113 μm² per μm³ by 5 eV. The sphere's plasmon needs ε₁ near −3.5 and a small ε₂.", "From 1.21 eV to 1.26 eV the crystal is hyperbolic: ε₁ is negative for one polarisation and positive for another, and in both larger in size than ε₂. The loss matters least at 1.24 eV, where ε is −23 + 22i across c and 15 + 14i along c. Its lower end is set by the positive ε₁, and just beyond it ε is 14 + 14i along c. Its upper end is set by the negative ε₁, and just beyond it ε is −21 + 21i across c.", "The remaining notes are on the crystal's structure and ground state.", "Another structure of this formula, one from Alexandria in space group Imm2, lies 6 meV per atom below the crystal."]}, "run_times": {"this_property": ["r²SCAN single point with independent-particle optics (5 atoms, 432 k-points, 81 bands, k·p interpolation between the k-points): 54 s on 4 vCPUs (AMD EPYC)."]}}